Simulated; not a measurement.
{"material": "amorphous SiO₂/largely crystalline HfO₂ with an oxide layer of 75% B and 25% Sm", "family": "dipole layers between amorphous silica and largely crystalline hafnia", "design": {"dopant": "Sm", "codopant": "B", "share": 75}, "added_cations_1e14_per_cm2": {"B": 5.44, "Sm": 1.81}, "method": "Learned potentials made this structure. NEP89 quenched the two films, and PET-MAD relaxed them, and then, with every mass set to 25 u, melted the middle of the stack at 5000 K, held it at 3200 K for 4.5 ps, cooled it to 1400 K in 9 ps and then to 100 K, and relaxed it. r²SCAN in our DFT code at 500 eV (PAW, Γ point, dipole correction) then relaxed it for up to 12 steps, towards 0.12 eV/Å. Atoms tagged 0 stayed where the potentials put them, and those tagged 2 moved as one body. The undoped stacks' and crystalline oxides' values were calculated beforehand in our DFT code, with the same PAW files. A threshold shift is the vacuum step of a blank, which is the same stack with a layer of HfO₂, less this stack's. The learned potential is poor for open 4f shells, so it melted Y in place of Sm, and only the DFT relaxation tells the two apart. There Sm is trivalent, with its 4f electrons held in the core, so their levels are left out of the gap.", "check_against_measurements": "This method missed its check: for six elements, differences between mean shifts were 0.32 V off, where 0.25 was allowed and predicting no change gives 0.44. That supports a large change's direction, and not its size. The other quantities are unchecked. No measured shift was compared for B. No measured shift was compared for Sm.", "limits": "There is no silicon channel, gate metal or fixed charge, and the layer was put at the interface by hand. The potentials have no explicit long-range electrostatics. PET-MAD's energies favour large dipoles more than r²SCAN's do, so it probably exaggerates differences between layers. The slab's free faces can set its gap. The melt's height is fixed by an assumed volume for each oxide, which the added thickness mostly repeats.", "note": "This is one small glass. Its step scatters from glass to glass by 0.6 to 1.2 V, depending on the layer, so only the mean of many is a prediction. A state's shares are as our DFT code divides it among the atoms, and another division would give other shares.", "caution": "Some of these results are doubtful; see the notes after them.", "zero_of_the_shifts": "The blank only adds HfO₂ to HfO₂, which should shift nothing, yet its vacuum step lies 0.26 ± 0.05 V from that of the stack with no layer, for an unknown cause. So the zero of these shifts is unsure by about that much, and those from the blank were mostly more negative than the measured ones. This layer's mean shift is negative from the blank and positive from the stack with no layer, so the calculation doesn't show which way it moves a threshold.", "threshold_shift_of_all_cells_V": {"mean": -0.208, "standard_error": 0.078, "cells": 127, "mean_from_the_stack_with_no_layer": 0.052}, "r2SCAN": {"vacuum_step_hafnia_less_silica_eV": -1.39, "slab_gap_eV": 4.375, "highest_filled_state_shares": {"O": 0.94, "Si": 0.0, "Hf": 0.01, "B": 0.02, "Sm": 0.03}, "lowest_empty_state_shares": {"O": 0.39, "Si": 0.0, "Hf": 0.61, "B": 0.0, "Sm": 0.0}, "threshold_shift_V": -0.13, "largest_force_left_eV_per_angstrom": 0.085, "dopants": {"B": {"effective_coordination_number": 2.92, "oxygen_bond_angstrom": 1.367, "share_of_its_oxygens_on_Si": 0.12, "share_of_its_oxygens_on_Hf": 0.69}, "Sm": {"effective_coordination_number": 4.0, "oxygen_bond_angstrom": 2.222, "share_of_its_oxygens_on_Si": 0.22, "share_of_its_oxygens_on_Hf": 0.56}}, "Si_O_Si_bridges": 47, "oxygens_on_one_Si": 3, "O_O_bonds": 0}, "structure_from_the_learned_potentials": {"cell_angstrom": [10.5, 10.5, 29.0], "elements": "O Si O Si O O O Si O O Si Si O O Si Si O Si O Si O O O O O O Si O O Si Si O Si O O O O O O O O O Si O Si Si Si Si O O O O O O O O Si Si O O O O Si Si O O Si O O O O Si O O Hf O Hf O O O O O O O Hf Hf O Hf O O O O O O O O O O O Hf O Hf O O O Hf Hf O Hf O Hf O O O O Hf O O O O O Hf Hf Hf O Hf O Hf O O O O O Hf Hf O Hf Hf Hf O Hf O Hf O O O O O B O B O B B Sm O Sm O O O O B O B", "tags": "10011010111001110001011000111001110010000001100101111000100010110011111012112111111111122212211122222221211122212221212122211111222121122221112211111111111111111111", "positions_angstrom": [[5.933, 1.186, 12.518], [8.084, 5.656, 6.692], [2.458, 1.23, 7.888], [0.864, 1.528, 12.032], [4.071, 6.07, 9.993], [4.621, 7.228, 5.597], [2.598, 3.132, 9.898], [8.967, 0.831, 7.276], [4.015, 7.215, 12.339], [5.627, 8.129, 10.531], [3.07, 3.402, 11.427], [7.81, 8.662, 6.894], [7.625, 8.585, 8.527], [8.377, 6.583, 10.804], [3.148, 6.338, 11.294], [6.545, 9.112, 9.632], [8.011, 5.58, 8.32], [2.859, 3.557, 5.859], [8.404, 7.239, 6.365], [8.245, 6.48, 12.542], [5.014, 1.647, 7.335], [8.995, 7.999, 12.712], [10.041, 2.522, 12.057], [6.356, 9.006, 6.262], [0.539, 3.223, 8.057], [4.599, 8.04, 8.06], [6.034, 2.409, 11.448], [9.351, 4.258, 10.162], [6.595, 6.66, 12.572], [5.016, 5.669, 6.011], [3.93, 6.607, 8.487], [7.466, 9.72, 10.823], [1.23, 7.387, 9.312], [2.691, 4.916, 11.876], [9.648, 1.973, 6.328], [4.716, 5.544, 7.589], [1.06, 0.948, 10.482], [10.43, 6.488, 9.044], [6.643, 5.344, 5.927], [5.637, 10.237, 8.85], [2.336, 6.854, 8.244], [2.965, 3.714, 7.471], [6.07, 1.26, 8.482], [7.445, 3.148, 11.721], [5.526, 7.786, 12.128], [10.417, 3.417, 6.538], [4.815, 8.59, 6.531], [8.625, 9.4, 11.913], [9.85, 0.458, 8.571], [9.936, 9.667, 11.038], [6.658, 7.905, 18.039], [2.204, 2.4, 12.344], [1.82, 7.186, 10.848], [3.967, 4.629, 5.264], [7.546, 1.38, 7.835], [0.984, 8.976, 9.136], [6.53, 0.002, 13.443], [3.644, 0.997, 6.746], [3.87, 9.921, 6.316], [9.304, 4.615, 6.307], [4.669, 3.259, 11.673], [1.226, 3.705, 5.556], [9.037, 5.763, 9.586], [8.985, 3.695, 11.645], [8.76, 9.914, 6.489], [3.258, 1.998, 5.5], [0.212, 10.273, 9.745], [5.76, 9.123, 13.037], [6.007, 2.07, 9.864], [8.999, 4.988, 12.645], [8.141, 10.357, 13.156], [2.073, 2.758, 8.423], [3.617, 2.366, 17.92], [3.148, 9.148, 21.914], [0.961, 4.72, 16.458], [8.343, 7.748, 20.095], [1.396, 8.034, 22.2], [2.826, 10.144, 18.506], [10.473, 10.084, 18.702], [0.549, 2.899, 15.976], [8.769, 9.416, 16.484], [8.398, 2.58, 20.0], [0.63, 9.138, 16.13], [2.587, 5.358, 15.438], [3.238, 1.35, 19.529], [3.062, 6.314, 19.605], [8.174, 0.034, 19.55], [10.147, 0.121, 23.302], [8.396, 4.218, 23.728], [4.894, 4.218, 23.736], [4.773, 4.708, 16.303], [8.398, 1.413, 23.677], [1.399, 9.472, 23.726], [4.906, 7.801, 20.028], [4.817, 5.268, 19.682], [8.373, 4.746, 16.142], [10.146, 9.148, 21.913], [8.395, 9.47, 23.728], [4.896, 6.661, 23.679], [3.148, 5.368, 23.304], [10.144, 1.371, 21.718], [3.148, 0.118, 23.305], [1.393, 6.662, 23.671], [8.382, 5.25, 19.755], [1.392, 1.414, 23.675], [8.537, 8.914, 18.411], [10.241, 6.19, 19.667], [2.905, 5.004, 17.716], [6.647, 0.119, 23.305], [3.149, 3.898, 21.914], [8.395, 2.783, 22.202], [9.582, 2.165, 17.712], [6.642, 3.899, 21.915], [3.148, 1.372, 21.722], [4.897, 9.469, 23.732], [9.996, 1.304, 19.591], [6.641, 6.622, 21.723], [3.053, 8.785, 14.6], [6.644, 9.15, 21.912], [1.346, 2.059, 19.944], [10.146, 6.621, 21.718], [8.395, 8.034, 22.202], [6.645, 5.367, 23.306], [1.387, 8.741, 18.14], [4.94, 2.592, 20.082], [8.346, 3.98, 18.165], [6.324, 0.284, 15.047], [4.732, 9.094, 18.412], [1.399, 4.22, 23.728], [3.148, 6.622, 21.721], [4.9, 1.412, 23.681], [6.65, 2.705, 18.052], [8.398, 6.66, 23.672], [4.928, 3.814, 18.251], [6.626, 6.483, 19.611], [10.148, 3.896, 21.913], [4.896, 8.031, 22.203], [1.398, 2.783, 22.201], [10.147, 5.368, 23.301], [1.436, 7.842, 20.008], [6.589, 1.278, 19.504], [3.175, 7.67, 17.996], [4.896, 2.781, 22.205], [6.645, 1.373, 21.721], [10.348, 5.804, 15.24], [10.122, 7.544, 18.144], [10.178, 0.749, 15.871], [6.66, 5.233, 17.976], [4.182, 8.513, 15.255], [8.144, 6.337, 14.447], [10.266, 1.937, 16.508], [4.944, 7.427, 15.245], [3.467, 5.109, 16.408], [9.008, 5.587, 15.229], [1.116, 8.97, 13.972], [10.271, 4.798, 18.088], [6.446, 6.164, 15.943], [4.974, 0.049, 19.778], [1.468, 5.271, 19.998], [6.184, 0.056, 17.522], [0.822, 0.311, 13.08], [5.789, 10.347, 16.224], [4.642, 9.522, 16.233], [9.971, 9.939, 16.204]]}, "structure_after_r2SCAN": {"cell_angstrom": [10.5, 10.5, 29.0], "elements": "O Si O Si O O O Si O O Si Si O O Si Si O Si O Si O O O O O O Si O O Si Si O Si O O O O O O O O O Si O Si Si Si Si O O O O O O O O Si Si O O O O Si Si O O Si O O O O Si O O Hf O Hf O O O O O O O Hf Hf O Hf O O O O O O O O O O O Hf O Hf O O O Hf Hf O Hf O Hf O O O O Hf O O O O O Hf Hf Hf O Hf O Hf O O O O O Hf Hf O Hf Hf Hf O Hf O Hf O O O O O B O B O B B Sm O Sm O O O O B O B", "tags": "10011010111001110001011000111001110010000001100101111000100010110011111012112111111111122212211122222221211122212221212122211111222121122221112211111111111111111111", "positions_angstrom": [[5.874, 1.218, 12.369], [8.084, 5.656, 6.692], [2.458, 1.23, 7.888], [0.845, 1.561, 12.005], [4.052, 6.071, 9.993], [4.621, 7.228, 5.597], [2.584, 3.155, 9.892], [8.967, 0.831, 7.276], [3.988, 7.251, 12.3], [5.646, 8.118, 10.498], [3.043, 3.432, 11.423], [7.81, 8.662, 6.894], [7.625, 8.585, 8.527], [8.336, 6.603, 10.766], [3.122, 6.346, 11.286], [6.542, 9.117, 9.609], [8.011, 5.58, 8.32], [2.859, 3.557, 5.859], [8.404, 7.239, 6.365], [8.222, 6.53, 12.487], [5.014, 1.647, 7.335], [8.969, 8.068, 12.6], [10.026, 2.556, 12.015], [6.356, 9.006, 6.262], [0.539, 3.223, 8.057], [4.599, 8.04, 8.06], [6.002, 2.489, 11.38], [9.353, 4.28, 10.144], [6.552, 6.684, 12.558], [5.016, 5.669, 6.011], [3.93, 6.607, 8.487], [7.452, 9.796, 10.758], [1.226, 7.391, 9.303], [2.632, 4.941, 11.871], [9.648, 1.973, 6.328], [4.716, 5.544, 7.589], [1.071, 0.979, 10.451], [10.43, 6.488, 9.044], [6.643, 5.344, 5.927], [5.637, 10.237, 8.85], [2.336, 6.854, 8.244], [2.965, 3.714, 7.471], [6.07, 1.26, 8.482], [7.422, 3.194, 11.682], [5.495, 7.813, 12.091], [10.417, 3.417, 6.538], [4.815, 8.59, 6.531], [8.6, 9.479, 11.84], [9.85, 0.458, 8.571], [9.939, 9.684, 11.0], [6.476, 8.038, 17.701], [2.192, 2.414, 12.334], [1.794, 7.208, 10.851], [3.967, 4.629, 5.264], [7.546, 1.38, 7.835], [0.984, 8.976, 9.136], [6.491, 0.076, 13.311], [3.644, 0.997, 6.746], [3.87, 9.921, 6.316], [9.304, 4.615, 6.307], [4.65, 3.347, 11.637], [1.226, 3.705, 5.556], [9.032, 5.775, 9.574], [8.968, 3.723, 11.621], [8.76, 9.914, 6.489], [3.258, 1.998, 5.5], [0.236, 10.293, 9.726], [5.748, 9.171, 12.954], [5.978, 2.142, 9.807], [8.973, 5.028, 12.605], [8.106, 10.435, 13.069], [2.073, 2.758, 8.423], [3.417, 2.562, 17.576], [2.946, 9.345, 21.572], [0.902, 4.756, 16.238], [8.128, 7.95, 19.765], [1.193, 8.231, 21.857], [2.601, 10.327, 18.206], [10.264, 10.256, 18.356], [0.402, 2.979, 15.672], [8.532, 9.504, 16.135], [8.212, 2.766, 19.673], [0.395, 9.315, 15.8], [2.461, 5.359, 15.05], [3.025, 1.551, 19.181], [2.888, 6.512, 19.266], [7.987, 0.221, 19.25], [9.944, 0.318, 22.96], [8.192, 4.415, 23.386], [4.691, 4.415, 23.394], [4.67, 4.848, 15.96], [8.195, 1.61, 23.335], [1.196, 9.669, 23.384], [4.702, 7.99, 19.695], [4.64, 5.464, 19.337], [8.333, 4.833, 15.883], [9.943, 9.345, 21.571], [8.192, 9.667, 23.386], [4.693, 6.858, 23.336], [2.945, 5.565, 22.962], [9.94, 1.568, 21.376], [2.946, 0.314, 22.963], [1.19, 6.859, 23.329], [8.22, 5.443, 19.443], [1.189, 1.611, 23.333], [8.336, 9.098, 18.089], [10.084, 6.363, 19.337], [2.79, 5.201, 17.352], [6.444, 0.316, 22.962], [2.946, 4.095, 21.571], [8.192, 2.98, 21.86], [9.395, 2.314, 17.396], [6.44, 4.096, 21.573], [2.945, 1.568, 21.38], [4.694, 9.666, 23.39], [9.796, 1.467, 19.26], [6.438, 6.819, 21.38], [2.868, 8.959, 14.365], [6.441, 9.347, 21.57], [1.141, 2.245, 19.609], [9.943, 6.818, 21.376], [8.192, 8.231, 21.86], [6.442, 5.564, 22.964], [1.166, 8.918, 17.768], [4.741, 2.79, 19.74], [8.197, 4.126, 17.878], [6.248, 0.442, 14.876], [4.49, 9.292, 18.126], [1.196, 4.417, 23.386], [2.945, 6.818, 21.379], [4.697, 1.609, 23.338], [6.471, 2.853, 17.726], [8.195, 6.856, 23.33], [4.768, 3.988, 17.92], [6.455, 6.651, 19.275], [9.944, 4.093, 21.571], [4.693, 8.228, 21.861], [1.195, 2.98, 21.859], [9.944, 5.565, 22.959], [1.225, 8.015, 19.661], [6.389, 1.446, 19.181], [2.959, 7.865, 17.654], [4.692, 2.978, 21.863], [6.442, 1.57, 21.378], [10.339, 5.963, 15.092], [9.909, 7.711, 17.819], [9.837, 0.903, 15.526], [6.516, 5.363, 17.68], [3.981, 8.718, 15.037], [8.189, 6.524, 14.293], [10.049, 2.061, 16.176], [4.717, 7.618, 15.077], [3.361, 5.23, 16.018], [9.006, 5.715, 15.065], [0.907, 8.805, 13.627], [10.142, 4.922, 17.817], [6.355, 6.406, 15.66], [4.744, 0.25, 19.477], [1.321, 5.446, 19.662], [6.035, 0.19, 17.304], [0.729, 0.33, 13.007], [5.639, 10.516, 16.003], [4.456, 9.76, 15.965], [9.71, 10.08, 15.834]]}, "notes_on_the_results": {"known_limit": "Where our DFT code holds a lanthanide's 4f shell in the core, it uses pslibrary's PAW files with an added f projector. That projector was set by agreement with VASP, so a repeat in VASP isn't wholly independent. "}, "run_times": ["melt and quench of 2 cells with the learned potential PET-MAD, 64 runs (164 atoms): 2,184 to 7,458 s each on 4 vCPUs (AMD EPYC, Intel Xeon).", "r²SCAN relaxation in our DFT code, 128 runs (164 atoms): 127 to 865 s each on 16 vCPUs (AMD EPYC, Intel Xeon).", "HSE06 single point in our DFT code, 4 runs (164 atoms): 640 to 742 s each on 16 vCPUs (AMD EPYC, Intel Xeon)."]}